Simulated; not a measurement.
{"formula": "Ga27As26N", "space_group": "P1", "property": "point defect", "of": {"defect": "O on As's site", "site": ["As", "1a", 0.8742, 0.5021, 0.2193]}, "method": {"name": "r²SCAN supercell at one k-point, searched from several starting structures in PBEsol, relaxed in VASP, given its energies by single points in our DFT code, corrected for its size, and set against HSE06's band edges", "program": "VASP 6.6.1 for the supercells' structures, with our DFT code for their energies, our DFT code for the band edges and the permittivity, and pydefect 0.10.1 for the correction", "known_error": "Twenty donors' levels were 0.15 eV from measured ones on average, but the seven deeper than 0.1 eV were 0.4 off and the worst 1.4; formation energies were 0.5 eV off for Schottky and Frenkel pairs, nearly all in halides, and a like calculation of neutral oxygen vacancies was 0.8 eV off. All those tests but the oxygen vacancies' had VASP's energies for the supercells, and not our DFT code's. The cells weren't relaxed again in our DFT code, which would usually change the energies only slightly. A capture's relaxation and emission peak are more sensitive to that."}, "notes": ["Charges from +1 to −3 were calculated, in a supercell of 108 atoms whose images lie 13.8 Å apart. There, at one mean-value k-point, away from Γ, VASP relaxed 23 defect structures with PBEsol, and then, with r²SCAN, the best at each charge that the defect held. A relaxation stops, often at its first step in the second functional, once it is predicted to gain under 4 meV more in the first or 8 meV in the second, and that gain is counted. One that runs out of steps may have up to 50 meV left. The size correction (after Kumagai and Oba) uses a static permittivity of 14.1. Of three sites it is on the one that is lowest at a charge of +1, by 0.12 and 0.21 eV in PBEsol. Its other charges were started only there, and on another site its levels may differ. Of the 26 sites that As has, only three were calculated.", "But for a few atoms, the crystal's cell is nearly 27 copies of a smaller one. The smaller cell's bands and phonon branches are folded into this one's zone, so a gap may be direct, or a state or mode lie at Γ, only by that folding.", "N₂ and O₂ are taken as no richer than at 1000 K and 1 bar, and all else is at 0 K.", "Only the nearest neighbours are listed, so longer bonds may be left out."], "caution": "Some of these results are doubtful; see the notes after them.", "structure": {"cell": {"a": 6.882, "b": 13.181, "c": 14.335, "alpha": 67.9, "beta": 85.42, "gamma": 85.01}, "sites": [["Ga", "1a", 0, 0, 0], ["Ga", "1a", 0.0177, 0.1609, 0.4059], ["Ga", "1a", 0.0405, 0.0774, 0.6989], ["Ga", "1a", 0.1148, 0.2237, 0.1156], ["Ga", "1a", 0.1475, 0.2975, 0.8168], ["Ga", "1a", 0.1812, 0.3713, 0.5194], ["Ga", "1a", 0.2198, 0.4449, 0.2231], ["Ga", "1a", 0.2599, 0.5225, 0.9256], ["Ga", "1a", 0.2938, 0.5942, 0.6295], ["Ga", "1a", 0.3386, 0.6636, 0.334], ["Ga", "1a", 0.3704, 0.7435, 0.0373], ["Ga", "1a", 0.4067, 0.8224, 0.7366], ["Ga", "1a", 0.4372, 0.8952, 0.4421], ["Ga", "1a", 0.482, 0.9686, 0.1477], ["Ga", "1a", 0.5194, 0.041, 0.8449], ["Ga", "1a", 0.573, 0.1292, 0.5289], ["Ga", "1a", 0.605, 0.1901, 0.2831], ["Ga", "1a", 0.6293, 0.2587, 0.9705], ["Ga", "1a", 0.6667, 0.3339, 0.6692], ["Ga", "1a", 0.7044, 0.3786, 0.3759], ["Ga", "1a", 0.7416, 0.4822, 0.0754], ["Ga", "1a", 0.7755, 0.5571, 0.7779], ["Ga", "1a", 0.8087, 0.6281, 0.4793], ["Ga", "1a", 0.8485, 0.6998, 0.1887], ["Ga", "1a", 0.8888, 0.7797, 0.8882], ["Ga", "1a", 0.9213, 0.8525, 0.5898], ["Ga", "1a", 0.9612, 0.9253, 0.2972], ["As", "1a", 0.0252, 0.804, 0.0298], ["As", "1a", 0.0615, 0.8817, 0.7291], ["As", "1a", 0.0897, 0.9627, 0.4333], ["As", "1a", 0.1371, 0.0294, 0.1391], ["As", "1a", 0.1745, 0.1032, 0.8408], ["As", "1a", 0.2103, 0.1797, 0.5378], ["As", "1a", 0.2466, 0.2488, 0.259], ["As", "1a", 0.2868, 0.3262, 0.9562], ["As", "1a", 0.3226, 0.3991, 0.6586], ["As", "1a", 0.368, 0.4664, 0.363], ["As", "1a", 0.3983, 0.5482, 0.066], ["As", "1a", 0.4342, 0.6257, 0.7666], ["As", "1a", 0.4671, 0.6983, 0.4716], ["As", "1a", 0.5096, 0.7718, 0.1768], ["As", "1a", 0.5456, 0.8452, 0.8783], ["As", "1a", 0.5833, 0.927, 0.577], ["As", "1a", 0.6216, 0.9983, 0.2883], ["As", "1a", 0.6572, 0.0671, 0.9875], ["As", "1a", 0.6947, 0.1435, 0.6832], ["As", "1a", 0.7669, 0.2855, 0.1136], ["As", "1a", 0.8032, 0.3612, 0.8104], ["As", "1a", 0.836, 0.4308, 0.5079], ["As", "1a", 0.8742, 0.5021, 0.2193], ["As", "1a", 0.9155, 0.5848, 0.917], ["As", "1a", 0.9494, 0.6567, 0.6188], ["As", "1a", 0.9932, 0.7295, 0.3248], ["N", "1a", 0.7264, 0.2146, 0.3984]], "relaxed_in": "r²SCAN", "starting_structure": "a calculated one from the Open Quantum Materials Database"}, "values": {"host_band_gap_eV": 1.07, "stable_charges": [1, -1], "further_charges_may_be_stable": true, "transition_levels": [{"charges": "+1/-1", "above_valence_band_eV": 0.81, "below_conduction_band_eV": 0.26}], "formation_energy_with_fermi_level_at_valence_band_top_eV": {"+1": 1.33, "0": 2.15, "-1": 2.94}, "formation_energy_with_fermi_level_in_mid_gap_eV": 1.86, "growth_for_these_energies": {"favours_the_defect": "most", "chemical_potentials_from_elements_at_0_K_eV": {"O": -3.54, "As": -0.91}, "in_equilibrium_with": ["the phases into which the crystal would decompose, in its place", "solid GaAs from the Materials Project", "solid GaO from our own calculations"]}, "capture_of_a_carrier": {"charge_before": -1, "captures": "hole", "zero_phonon_line_eV": 0.78, "relaxation_energy_eV": null, "mean_phonon_energy_meV": null, "huang_rhys_factor": null, "classical_barrier_to_nonradiative_capture_eV": null, "emission_peak_if_radiative_eV": null, "emission_width_at_300_K_eV": null}}, "ground_state": {"method": "r²SCAN", "program": "our DFT code", "energy_above_hull_meV_per_atom": 28, "magnetic_order": "none"}, "notes_on_the_results": {"notes": ["Aligned by the mean electrostatic potential, HSE06's valence-band top lies 0.16 eV below r²SCAN's, and its conduction-band bottom 0.25 eV above r²SCAN's, whose gap is 0.65 eV with the supercell's settings. Unless it is said below, a deep level stays put while those edges move, so its depth changes by that edge's shift.", "The formation energies and levels are from single points in our DFT code with r²SCAN, at the same k-point, on the structures that VASP relaxed: the perfect cell's and the defect's at charges of +1, 0, −1, −2 and −3, and also as the trapped electron distorts it. The elements' energies are our DFT code's too, as the chemical potentials are. The structures, the spins, the orbitals that decide which states count and the relaxation that follows a capture are VASP's. So are r²SCAN's own gap and band edges above.", "The level (+1/−1) takes more than one electron at once, but there the charge 0 lies 0.02 eV higher, so near that a negative U isn't shown.", "At a charge of +1, it has 3 Ga at 2.01 Å, where As had 4 Ga at 2.43 to 2.49 Å (of which 1 Ga is now 3.44 Å away), and lies 0.5 Å off the site. At a charge of −1, it has 3 Ga at 1.94 to 2.01 Å, where As had 4 Ga at 2.43 to 2.49 Å (of which 1 Ga is now 3.22 Å away), and lies 0.8 Å off the site, and one Ga atom has moved 1.2 Å towards the defect's site.", "These energies put the crystal 28 meV per atom above its competing phases of other formulas, which is within the functional's error, so it is taken as level with them, which narrows the chemical potentials' range or fixes them.", "At a charge of −1 the defect can capture a hole from the valence-band top, which frees 0.78 eV. The energy that the atoms then give to phonons is uncertain, since before they move the captured carrier may lie partly in a band, so it isn't given, and nor is what follows from it. Any error in HSE06's gap passes into these energies. This capture is at the level (0/−1), 0.78 eV above the valence-band top and 0.29 eV below the conduction-band bottom. That isn't among the levels above, since the state at a charge of 0 misses being stable by 0.02 eV where it comes nearest. In that state, with one unpaired electron and 40% of the atoms' spin on one Ga, it has 3 Ga at 2.00 Å, where As had 4 Ga at 2.43 to 2.49 Å (of which 1 Ga is now 3.12 Å away), and lies 0.6 Å off the site.", "With the Fermi level at the valence-band top, the formation energy is 5.00 eV at a charge of −2 and 7.25 eV at −3. By these runs those charges are never stable, and in a larger cell the defect may not keep them.", "The remaining notes are on the crystal's structure and ground state.", "At its size, the gap in r²SCAN is typically 20 to 40% too narrow, by our tests, and can be under half the real one."]}, "run_times": {"this_property": ["Our DFT code, r²SCAN single point, 8 runs: from 2.9 min (108 atoms, 1 k-point, charged cell) to 8.1 min (108 atoms, 1 k-point, spin-polarised) on 4 vCPUs (Intel Xeon), summing to 37 min.", "Our DFT code, HSE06 single point (54 atoms, 4 k-points): 11 min on 32 vCPUs (AMD EPYC).", "Our DFT code, r²SCAN single point with band energies (54 atoms, 20 k-points, bands at 4 k-points): 61 s on 16 vCPUs (AMD EPYC).", "Our DFT code, r²SCAN single point with band energies (54 atoms, 20 k-points, bands at 12 k-points): 7.0 min on 4 vCPUs (Intel Xeon).", "Our DFT code, r²SCAN DFPT Γ-point phonons, permittivity and Born charges with their ground state (54 atoms, 36 k-points, further k-points of its own for the field's response): 2.4 h on 16 vCPUs (AMD EPYC).", "pydefect, finite-size charge corrections, 30 runs: 2 to 5 s each on 4 vCPUs, summing to 66 s.", "Its runs, timed or not, include those on the perfect crystal, and any on an element, but not those behind its hull of competing phases."]}}